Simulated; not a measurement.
{"formula": "IrPdB", "space_group": "Fdd2", "property": "dilute substitutional solute", "of": {"solute": "Mo"}, "method": {"name": "r²SCAN supercell, relaxed in a fixed cell and corrected for its strain", "program": "dft", "known_error": "In pure non-magnetic metals, plain r²SCAN missed 22 measured heats of solution by 0.13 eV on average and up to 0.5, 32 changes of volume by 0.6 Å³ and up to 3.8, with transition metals' the worst, and 18 bindings with a vacancy by 0.07 eV and up to 0.2, and all three heats at saturation were 0.3 to 0.7 eV too high; no compound was checked."}, "notes": ["One atom of Mo took the place of one of Pd or Ir or B in a supercell of 60 atoms that repeats every 9.5 Å, and the atoms were relaxed in the fixed cell. Each of three unlike sites was calculated.", "The values leave out spin–orbit coupling."], "values": {"replaces": "Pd", "heat_of_solution_from_its_element_eV": 0.18, "chemical_potential_of_the_replaced_atom_for_that_heat_from_its_element_eV": -0.4, "heat_of_solution_at_saturation_eV": 0.96, "change_of_volume_Å3_per_solute_atom": 0.8, "solute_moment_μB": 0.8}, "structure": {"cell": {"a": 8.793, "b": 10.174, "c": 6.645}, "sites": [["Ir", "16b", 0.0121, 0.1328, 0], ["Pd", "16b", 0.0878, 0.1148, 0.5909], ["B", "16b", 0.0604, 0.236, 0.2679]], "relaxed_in": "r²SCAN", "starting_structure": "a measured one from the Crystallography Open Database"}, "ground_state": {"method": "r²SCAN", "program": "dft", "energy_above_hull_meV_per_atom": 0, "magnetic_order": "none"}, "notes_on_the_results": {"notes": ["Its heat of solution on Pd is 0.18 eV, counted from bcc Mo (space group Im-3m). That is for the growth of the host that favours the solute most, with a chemical potential, counted from the element at 0 K, of −0.40 eV for Pd, in equilibrium with solid IrB (structure by analogy). The heat would be 0.55 eV on Ir and 2.86 eV on B, in the growth that favours each. So those differences needn't be site preferences. The Mo prefers the site of Pd to that of Ir by 0.40 eV where the host is grown poorest in Pd, the site of Pd to that of Ir by 0.37 eV where it is poorest in Ir, and the site of Pd to that of Ir by 0.56 eV where it is poorest in B. At saturation the heat on Pd is 0.96 eV, with chemical potentials, counted from the elements at 0 K, of −0.67 eV for Mo and −0.29 eV for Pd, in equilibrium with solid MoB from the Materials Project, solid MoIr₃ from the Materials Project and solid Mo₂Ir₃B₅ (structure by analogy). That heat depends on how stable solid Mo₂Ir₃B₅ really is, for which only a predicted structure was used. The higher the heat at saturation, the less dissolves.", "With the Mo on Pd, relaxing moves the nearest atoms: 3 B by 0.01 to 0.15 Å outwards. The Mo ends 0.14 Å off the site, and as nearest neighbours has 3 B at 2.38 to 2.56 Å, 3 Pd at 2.66 to 2.76 Å and 4 Ir at 2.72 to 2.83 Å. By the cell's stress and the host's bulk modulus, each atom of Mo would swell the crystal by 0.8 Å³, or 7% of a mean atom's volume. The Mo has a moment of 0.76 μB. A real solute's may fluctuate or be screened, which this calculation can't show, and its size and heat depend on it. The cell has a net moment of 1.29 μB, along the solute's.", "On Ir the Mo would change the volume by +1.4 Å³, has next to no moment, and has 4 B at 2.22 to 2.31 Å. On B it would change the volume by +17.0 Å³, has next to no moment, and has 4 Ir at 2.33 to 2.47 Å and 3 Pd at 2.41 to 2.51 Å.", "No site between the atoms was calculated. Each cell was relaxed again after the Mo had been pushed 0.3 Å off its place, so that no symmetry could hold it. That gained no more than 0.02 eV. A lower form may still have been missed. Zero-point motion and the entropy of vibrations are left out."]}, "run_times": {"this_property": ["Choice of a supercell: 3 s on 16 vCPUs (AMD EPYC).", "r²SCAN single point, 9 runs: from 39 s (12 atoms, 960 k-points) to 12 min (60 atoms, 192 k-points, spin-polarised) on 16 vCPUs (AMD EPYC), summing to 29 min.", "r²SCAN relaxation in a fixed cell, 10 runs (60 atoms, 24 k-points): from 43 s (4 steps) to 2.8 min (spin-polarised, 5 steps) on 16 vCPUs, summing to 16 min.", "Together these used 12 vCPU-hours.", "Its runs, timed or not, include those on the perfect crystal, but not any shared ones behind its elements' energies and its competing phases."]}}